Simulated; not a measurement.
{"formula": "Hf2Co7", "space_group": "Fmmm", "property": "magnetic ground state among collinear orders", "method": {"name": "r²SCAN", "program": "dft", "known_error": "On metals of V to Ni other than oxides and halides in our tests, it told rightly whether a magnet has a net moment or is an antiferromagnet in 82 of 96, made strong magnets' net moments 14% too large on average, and gave moments to 13 of 22 that have no magnetic order. Its competing phases and elements may have used one too. Put on one zero, their energies agreed within 0.13 meV per atom in nine of ten, but about one magnetic run in fifty ended in another state."}, "notes": ["The moments are spins alone, and a site's is that within a sphere whose radius is about 0.4 of its atom's shortest bond.", "A label such as Co1 counts that element's sites, in the structure's order.", "The values with spin–orbit coupling rest on a further run, with no atom moved and the spins started along c. All the others leave it out.", "Moments that are too large can reverse the polarisation's sign, as they do in iron.", "r²SCAN puts the magnetic metals Cr, Fe and Co too low in energy beside many of their compounds, so one that has been made can seem unstable, most of all where that element is among its competing phases.", "In our tests r²SCAN made most magnetic metals' net moments too large, a few by over half. A weak moment can be several times too large, and even a large one may not be real."], "caution": "Some of these results are doubtful; see the notes after them.", "structure": {"cell": {"a": 4.545, "b": 8.482, "c": 12.003}, "sites": [["Hf", "8i", 0, 0, 0.3631], ["Co", "4a", 0, 0, 0], ["Co", "8e", 0.25, 0.25, 0], ["Co", "16m", 0, 0.1666, 0.1729]], "relaxed_in": "r²SCAN", "starting_structure": "a calculated one from the Materials Project"}, "values": {"magnetic_order": "ferromagnetic", "kind_of_order_is_decided_in_this_method": true, "net_moment_μB_per_formula_unit": 9.76, "magnetisation_T": 0.98, "site_moments_μB": {"Hf": -0.28, "Co1": 1.5, "Co2": 1.76, "Co3": 1.66}, "spin_polarisation_at_fermi_level_percent": -58, "with_spin_orbit": {"sizes_of_spin_moments_μB": {"Hf": 0.27, "Co": {"from": 1.52, "to": 1.77}}, "net_spin_moment_μB_per_formula_unit": 9.87}, "without_it_on_the_same_k_points": {"sizes_of_spin_moments_μB": {"Hf": 0.27, "Co": {"from": 1.52, "to": 1.78}}, "net_spin_moment_μB_per_formula_unit": 9.87}, "list_of_orders": [{"order": "parallel spins", "energy_meV_per_magnetic_atom": 0}, {"order": "spins opposed in none of the Co2–Co2 pairs at 2.27 Å, all of the Co3–Co3 pairs at 2.33 Å, none of the Co1–Co2 pairs at 2.41 Å and none of the Co2–Co3 pairs at 2.47 Å", "energy_meV_per_magnetic_atom": 67}, {"order": "spins opposed in none of the Co2–Co2 pairs at 2.27 Å, none of the Co3–Co3 pairs at 2.33 Å, none of the Co1–Co2 pairs at 2.41 Å and all of the Co2–Co3 pairs at 2.47 Å", "energy_meV_per_magnetic_atom": 97}, {"order": "spins opposed in all of the Co2–Co2 pairs at 2.27 Å, none of the Co3–Co3 pairs at 2.33 Å, half of the Co1–Co2 pairs at 2.41 Å and half of the Co2–Co3 pairs at 2.47 Å", "energy_meV_per_magnetic_atom": 187}]}, "ground_state": {"method": "r²SCAN", "program": "dft", "energy_above_hull_meV_per_atom": 23}, "notes_on_the_results": {"notes": ["By their coarse meshes of k-points, the list's energies can be several meV off.", "The polarisation is averaged over about 0.1 eV, and is negative since it favours the minority spin.", "The crystal's relaxation began in space group C2/m with 18 atoms in the primitive cell, and ended within 0.03 Å of the higher symmetry of space group Fmmm.", "The opposed moments on Hf are too small to count in the order's name, and over 0.5 μB they would make it ferrimagnetic.", "This is the lowest state found from 18 collinear starts. The list's distances and energies, per Co, are from rougher runs with fewer k-points, on the structure relaxed from parallel spins. With the two compared states relaxed and with the full k-points, the best other state lies 59 meV per Co higher. The list leaves out further states, from +105 up."]}}